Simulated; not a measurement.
{"formula": "Ca2GeS4", "space_group": "Pnma", "property": "large polarons", "method": {"name": "r²SCAN+rVV10, by Fröhlich's model and Feynman's solution of it, from the band masses, the Born charges and the vibrations at Γ, with the response to a field in r²SCAN", "program": "dft", "known_error": "In our tests on six simple semiconductors and halides, the electrons' coupling lay within 20% of the value that follows from measurements in five (listed by Devreese, arXiv:cond-mat/0004497) and was half of it in CuCl (whose measured phonon we took from memory), and holes, edges of d or f bands and compounds of Pb, Bi or Po weren't tested."}, "notes": ["Masses are in electron masses, at the polar phonons' energy from each band edge, and α is the Fröhlich coupling. The model leaves out short-range forces, which can trap a carrier whatever its α.", "Here k is in the reciprocal vectors of the cell that is given.", "The remaining notes are on the crystal's structure and ground state.", "The gap in r²SCAN+rVV10 is typically 20 to 30% too narrow, by our tests."], "caution": "The crystal's structure or ground state is in some doubt; see the notes after the results.", "values": {"electron_frohlich_coupling": 2.26, "electron_polaron_binding_meV": 93, "electron_polaron_mass_m_e": 2.0, "hole_frohlich_coupling": null, "hole_polaron_binding_meV": null, "hole_polaron_mass_m_e": null, "mean_longitudinal_polar_phonon_meV": 40}, "structure": {"cell": {"a": 13.603, "b": 8.171, "c": 6.305}, "sites": [["Ca", "4a", 0, 0, 0], ["Ca", "4c", 0.2268, 0.25, 0.4825], ["Ge", "4c", 0.4069, 0.25, 0.9074], ["S", "4c", 0.0582, 0.25, 0.7296], ["S", "4c", 0.4076, 0.25, 0.2554], ["S", "8d", 0.169, 0.5368, 0.2601]], "relaxed_in": "r²SCAN+rVV10", "starting_structure": "a calculated one from the Materials Project"}, "ground_state": {"method": "r²SCAN+rVV10", "program": "dft", "energy_above_hull_meV_per_atom": 0, "magnetic_order": "none"}, "notes_on_the_results": {"notes": ["ε∞ is 4.33 and ε₀ is 7.90, and 1/ε∞ − 1/ε₀, as a mean over directions, is 0.105. The longitudinal polar modes that screen most lie between 28 and 54 meV.", "Electrons, at a point near k = (0, 0, 0.43): the conductivity mass is 1.1, and α uses ⟨√m⟩² = 1.3. Summed over the polar modes, α is 2.26, and with a mean phonon of 40 meV the length √(ħ/2mω) is 8.5 Å. The polaron is bound by 92.7 meV, and its mass is 2.0. With the band's anisotropy, the coupling adds to the polaron's mass, to first order, as α = 2.83 would in a round band. By direction and band, the masses run from about 0.64 to 6.2 or more, so one mass stands for them only roughly. The band is no ellipsoid, and by a rough estimate its warping could change the polaron's mass by a tenth to a fifth.", "Holes, at a point near k = (0, 0, 0.45): by our interpolation, one of their bands is flat, or curves the other way, in some direction, so no mass is given, and the model isn't applied.", "Each band within 0.12 eV of an edge is calculated out to 0.4 Å⁻¹ from it, and interpolated smoothly between the calculated directions. The conductivity mass is from the carriers' mean squared speed in those bands, by Boltzmann's weights. Their kT is set to two fifths of the phonons' energy, so that a parabolic band's current would be carried at that energy.", "For the coupling and the range of masses, a band is taken as a parabola in each direction, which understates α and the polaron's mass where it flattens further out. Where it doesn't reach the phonons' energy, the parabola is fitted where it comes nearest to that, and is rough. In the coupling, a split-off band counts by its Boltzmann factor at 300 K, or is left out if it's over 0.04 eV away and flat in some direction. A polaron's mass is the conductivity mass times the factor that Feynman's whole solution gives for the ellipsoid that best fits its band.", "The remaining notes are on the crystal's structure and ground state.", "Learned potentials relaxed some other structures of this formula and put them higher, and DFT didn't calculate them, so one may still be lower."]}, "run_times": {"this_property": ["r²SCAN+rVV10 finite-difference Γ-point phonons with their ground state (28 atoms, 24 k-points): 4.0 min on 16 vCPUs (AMD EPYC).", "r²SCAN DFPT permittivity and Born charges with their ground state (28 atoms, 24 k-points, further k-points of its own for the field's response): 41 s on 16 vCPUs (AMD EPYC).", "r²SCAN+rVV10 single point with band energies, 5 runs (28 atoms, 18 k-points): from 11 s (bands at 7 k-points) to 83 s (bands at 169 k-points) on 16 vCPUs, summing to 3.4 min.", "r²SCAN+rVV10 single point with band energies, 2 runs (28 atoms, 18 k-points, bands at 1 k-point): 26 s each on 4 vCPUs (AMD EPYC).", "Together these used 2.2 vCPU-hours."]}}